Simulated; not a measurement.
{"step": "Rh(EtCp)(cod)* → Rh(cyclo[CH2CH2CHCHCH2CHCHCH])(EtCp)* + H*", "abbreviations": {"EtCp": "ethylcyclopentadienyl, C7H9", "cod": "1,5-cyclooctadiene, C8H12"}, "face": "Rh(211)", "about": "Part of a network of reactions for the thermal atomic layer deposition of Rh on itself. The slab was cut from the crystal at rev-vdW-DF2's lattice (a = 3.811 Å), and is 8.4 Å thick, with its lowest 50% of atoms held. It has (111) terraces three atoms wide, between (100) steps. In rev-vdW-DF2's tests of this slab with Cl, CO and an adatom, a finer k-mesh than the energies' moved an energy of adsorption by up to 0.02 eV (1.3%), a wider cell (where the site was the same) by 0.006 eV (0.4%), and more held layers by 0.03 eV (1.7%), where the percentages are of those energies' mean size. The clean slab has no moment in rev-vdW-DF2, but r²SCAN+rVV10 has a magnetic state that is 2 meV an atom lower, which isn't used.", "method": "Plane-wave PAW DFT in our DFT code. rev-vdW-DF2 made the structures and vibrations, from starts that learned potentials proposed, and r²SCAN+rVV10, optB88-vdW and RPBE are single points on those structures. optB88-vdW is close kin to rev-vdW-DF2, so their agreement shows little, and RPBE has no dispersion, so it binds large fragments too weakly. A star marks what is adsorbed. Each fragment is alone in its cell on a clean face, where a film that grows is crowded and rough. Energies are electronic, with no zero-point energy unless they say so. The slab is Rh120, with its lowest 60 atoms held, in a cell of 1.78 nm² by 27.5 Å, with a dipole correction. Its k-mesh is 2×2 shifted for structures and 2×2 shifted for energies, which are extrapolated from a Gaussian smearing of 0.2 eV. Each energy had a search for lower electronic states. rev-vdW-DF2's also tested for a magnet, and the other methods have spin only where it found one. Wavenumbers are with the slab held still, so by the reduced mass the stretch of a bond to one of its atoms is too low, by up to about half where that atom is much the lighter. Reactants and products are each at their lowest found, and apart, from runs that aren't among those timed here. For a metal complex that any cycle doses, a whole silane, H2, O2, O3 and N2O, that is only among the forms in which it lands from the gas. Free molecules and solids were relaxed in rev-vdW-DF2 too, in cells and meshes of their own, and each method has one cutoff for them and the slab. Atoms count as bonded within 1.22 times the sum of their covalent radii plus 0.1 Å, and hollows of different stacking aren't told apart.", "search": "The learned potential PET-MAD began 18 scans and 40 guesses with the bonds half made, and refined the lowest, which it also tried at 24 other places. Another learned potential climbed from 32 copies of the lowest tops. A second search began from a low pose of Rh(EtCp)(cod)* that DFT had relaxed. DFT tried 4 of the lowest paths, and a lower one may exist. Moves between sites and conformers are taken to be faster than the step. One calculator jumped between all these structures, which is the likely cause of any warning on its trajectory's energy.", "known_errors": ["Against 15 barriers of small molecules on Ru, Rh, Ir and NiAl, derived from measurements (three are those of functionals that match molecular beams, one of them RPBE), the mean absolute error was 0.41 eV (46% of the mean size) in rev-vdW-DF2, 0.50 (55%) in r²SCAN+rVV10, 0.35 (39%) in optB88-vdW and 0.16 (18%) in RPBE. On average rev-vdW-DF2 put the 7 from the gas 0.56 eV (77%) too low, the 5 splittings on the surface 0.29 eV (31%) too low and the 3 recombinations 0.28 eV (22%) too high. In rev-vdW-DF2, 29 differences between them of over 0.2 eV (0.87 on average) were 58% off, and 86% had the right sign. So rev-vdW-DF2 missed our pass mark (0.2 eV and 25%, with differences under 50% off and 85% right in sign). RPBE met it. Trends between faces are barely tested. No measured case had a halogen, a precursor or a large ligand, or was on Mo or a silicide.", "In all 26 whole reactions that were checked against tabulated enthalpies (of metal halides, carbonyls and RuO₄), all four methods put the way from the gaseous precursor to the film too far uphill, by a mean 1.6 to 1.9 eV a molecule (47% to 57% of the mean size). Their spread doesn't show this error, and how it's shared among the steps is unknown.", "A random 162 steps were searched again on PET-MAD alone, about three times as hard and from another seed. In rev-vdW-DF2 its top was over 0.1 eV lower (about 14% of a typical barrier) in 24, and that much higher in 11. Only 10 of the lower ones were converged saddles that lead to the products, and those were at most 0.5 eV lower.", "As a test of the program alone, VASP made r²SCAN+rVV10 single points on the same structures for 1099 steps of smaller fragments without spin. Its barriers differed from our DFT code's by a mean 0.004 eV (0.6% of their mean size), and by at most 0.03."], "outcome": "The top is a saddle that was converged on DFT's forces, with a negative curvature along its mode. DFT relaxations from its two sides gave the structures before and after it. Those could stop at 0.05 eV/Å, so either may be a shelf and no true minimum.", "top_above_the_reactants_eV": {"rev-vdW-DF2": 0.49, "r²SCAN+rVV10": 0.53, "optB88-vdW": 0.55, "RPBE": 0.51, "range": "0.06 eV, 12% of their mean size (0.06 eV without RPBE)"}, "top_above_the_free_molecule_eV": {"rev-vdW-DF2": -2.75, "r²SCAN+rVV10": -3.36, "optB88-vdW": -2.62, "RPBE": 0.81, "range": "4.17 eV, 175% of their mean size (0.74 eV without RPBE)", "signs": "differ, but only by RPBE's"}, "reaction_energy_eV": {"rev-vdW-DF2": -1.03, "r²SCAN+rVV10": -1.14, "optB88-vdW": -1.02, "RPBE": -0.86, "range": "0.28 eV, 28% of their mean size (0.12 eV without RPBE)", "signs": "agree"}, "rates": {"about": "By transition-state theory, at kT/h over the highest in free energy of the top and the two sides, with no tunnelling, diffusion or count of equivalent paths. Where two fragments meet, a constant is per site, and is to be multiplied by both coverages. The adsorbate's atoms vibrate harmonically on a rigid slab, with imaginary modes and those under 50 cm⁻¹ raised to that, which understates the entropy of what is loosely bound.", "°C": [200, 300, 400], "forward": {"rev-vdW-DF2_zero_point_change_to_the_top_eV": -0.15, "rev-vdW-DF2_prefactor_over_the_top_at_300_°C_per_s": "7.1e+12", "log10_rate_constant_per_s": {"rev-vdW-DF2": [9.1, 9.8, 10.3], "r²SCAN+rVV10": [8.7, 9.5, 10.1], "optB88-vdW": [8.5, 9.3, 9.9], "RPBE": [8.9, 9.7, 10.2], "range": [0.6, 0.5, 0.4], "range_without_RPBE": [0.6, 0.5, 0.4]}}, "backward": {"rev-vdW-DF2_zero_point_change_to_the_top_eV": 0.0, "rev-vdW-DF2_prefactor_over_the_top_at_300_°C_per_s": "9.0e+12", "log10_rate_constant_per_s": {"rev-vdW-DF2": [-3.3, -0.4, 1.6], "r²SCAN+rVV10": [-4.9, -1.7, 0.5], "optB88-vdW": [-3.8, -0.8, 1.2], "RPBE": [-1.6, 0.9, 2.8], "range": [3.3, 2.6, 2.3], "range_without_RPBE": [1.6, 1.3, 1.1]}}, "from_the_gas": {"about": "Of an ideal gas that is trapped at every collision, and then either leaves or takes this step, on 15 sites a nm².", "collisions_per_site_and_s_at_10_Pa": [4600.0, 4200.0, 3900.0], "log10_chance_per_collision": {"rev-vdW-DF2": [0.0, 0.0, 0.0], "r²SCAN+rVV10": [0.0, 0.0, 0.0], "optB88-vdW": [0.0, 0.0, 0.0], "RPBE": [-12.5, -11.3, -10.4], "range": [12.5, 11.3, 10.4], "range_without_RPBE": [0.0, 0.0, 0.0]}}}, "in_rev-vdW-DF2": {"apart": {"Rh(EtCp)(cod)*": "Rh to 5 Rh; C to 1 Rh (×5)", "Rh(cyclo[CH2CH2CHCHCH2CHCHCH])(EtCp)*": "Rh to 5 Rh; C to 1 Rh (×7)", "H*": "H to 2 Rh"}, "along_the_path": {"before": {"eV_against_the_top_on_the_structures_mesh": -0.43, "parting_C32–H33_Å": 1.14, "bonded": "Rh to 5 Rh; C to 1 Rh (×5); H to 1 Rh"}, "top": {"eV_against_the_top_on_the_structures_mesh": 0.0, "parting_C32–H33_Å": 1.53, "bonded": "Rh to 5 Rh; C to 1 Rh (×6); H to 1 Rh (×2)"}, "after": {"eV_against_the_top_on_the_structures_mesh": -0.94, "parting_C32–H33_Å": 2.93, "bonded": "Rh to 5 Rh; C to 1 Rh (×5); C to 2 Rh; H to 2 Rh"}}, "at_the_top": {"bonds_to_the_slab_Å": {"Rh1–Rh(s)": [2.65, 2.67, 2.75, 2.78, 2.83], "C9–Rh(s)": [2.04], "C10–Rh(s)": [2.2], "C12–Rh(s)": [2.14], "C16–Rh(s)": [2.21], "H19–Rh(s)": [1.99], "C30–Rh(s)": [2.09], "C32–Rh(s)": [2.33], "H33–Rh(s)": [1.61]}, "own_bonds_Å": {"C2–C6": 1.54, "C6–C9": 1.52, "C9–C10": 1.49, "C10–C12": 1.48, "Rh1–C14": 2.19, "C12–C14": 1.5, "C9–C16": 1.49, "C14–C16": 1.48, "Rh1–C18": 2.22, "Rh1–C20": 2.2, "C18–C20": 1.41, "C20–C22": 1.5, "C22–C25": 1.54, "Rh1–C28": 2.21, "C25–C28": 1.55, "C28–C30": 1.49, "C30–C32": 1.49, "C18–C35": 1.52, "C32–C35": 1.54}, "bader_charge_e": -0.2, "bader_charges_e": {"Rh1": 0.27, "C2": 0.03, "C6": 0.05, "C9": -0.07, "C10": -0.1, "C12": -0.09, "C14": -0.09, "C16": -0.1, "C18": -0.09, "C20": -0.07, "C22": 0.05, "C25": 0.04, "C28": -0.08, "C30": -0.08, "C32": -0.08, "C35": 0.05}, "work_function_eV": {"clean": 5.14, "with_it": 4.15}, "d_band_centre_of_the_bonded_atoms_when_clean_eV": -1.76, "largest_move_of_a_slab_atom_Å": 0.18, "wavenumbers_cm-1": "921i 61 75 82 86 99 117 133 135 147 154 172 186 203 216 246 259 273 303 318 326 366 393 400 404 422 438 464 519 552 557 580 658 674 688 718 745 747 764 768 789 798 807 813 852 868 879 885 905 925 930 935 946 958 975 989 1010 1013 1025 1035 1083 1085 1106 1132 1142 1153 1166 1191 1192 1200 1214 1224 1239 1256 1261 1280 1282 1287 1294 1305 1309 1328 1349 1400 1409 1427 1440 1441 1446 1453 1983 2713 2802 2882 2895 2899 2901 2922 2931 2935 2939 2944 2949 2950 2971 2989 3004 3005 3008 3012 3018", "structure_Å": "Rh1 0.00 0.00 0.97; C2 -1.52 4.76 3.90; H3 -2.00 5.40 4.65; H4 -0.53 5.17 3.68; H5 -1.39 3.76 4.34; C6 -2.38 4.68 2.63; H7 -2.52 5.71 2.22; H8 -3.39 4.30 2.87; C9 -1.74 3.81 1.55; C10 -0.43 4.25 0.98; H11 -0.14 5.29 1.21; C12 0.58 3.20 1.25; H13 1.47 3.51 1.83; C14 -0.15 2.01 1.82; H15 0.23 1.73 2.81; C16 -1.59 2.35 1.81; H17 -2.23 1.93 2.60; C18 1.20 -1.66 1.82; H19 2.00 -1.87 1.08; C20 1.43 -0.49 2.57; H21 2.33 0.09 2.34; C22 0.84 -0.33 3.94; H23 1.00 0.71 4.29; H24 1.41 -0.96 4.65; C25 -0.66 -0.69 3.96; H26 -0.81 -1.65 4.47; H27 -1.20 0.06 4.56; C28 -1.33 -0.76 2.56; H29 -2.21 -0.10 2.55; C30 -1.78 -2.09 2.06; H31 -2.83 -2.33 2.29; C32 -0.87 -3.27 2.22; H33 -0.97 -4.67 1.59; H34 -1.22 -3.88 3.07; C35 0.62 -2.95 2.39; H36 1.21 -3.78 1.96; H37 0.83 -2.96 3.47; Rh(s) -0.18 1.49 -1.36; Rh(s) 0.36 -1.14 -1.41; Rh(s) 2.22 0.63 -0.67; Rh(s) -2.34 1.15 0.11; Rh(s) -1.89 -1.61 0.03; Rh(s) -3.03 3.71 -0.03; Rh(s) -0.73 4.19 -1.19; Rh(s) 1.66 3.24 -0.60; Rh(s) 2.80 -2.00 -0.74; Rh(s) -1.27 -4.16 0.09"}}, "notes": ["Whatever has over nine atoms other than H is in a wider cell than the rest. Each energy is taken against its own cell's clean slab.", "In RPBE the reactant lies above the free molecule at this structure, so that method's rates here mean little."], "doubts": ["Some of these results are doubtful; see the notes after them."], "notes_on_the_results": {"doubts": ["Rh(EtCp)(cod)* has a ring that lies on the slab, and holds its Rh by only one carbon, so it's well on the way to splitting.", "Rh(cyclo[CH2CH2CHCHCH2CHCHCH])(EtCp)* has a ring that lies on the slab, and holds its Rh by only one carbon, so it's well on the way to splitting."]}, "run_times": ["a search for a fragment's poses with the learned potential PET-MAD (157 atoms): 3,440 s on 16 vCPUs (AMD EPYC).", "a search for a step's saddles with the learned potential PET-MAD, 2 runs (157 atoms): 1,261 to 1,617 s each on 16 vCPUs (AMD EPYC).", "rev-vdW-DF2 search for a saddle and its ends in our DFT code, with the learned potential PET-MAD choosing the steps, 3 runs (157 atoms): 1,884 to 4,682 s each on 16 vCPUs (AMD EPYC, Intel Xeon).", "rev-vdW-DF2 relaxation of a slab in our DFT code (120 atoms): 124 s on 16 vCPUs (AMD EPYC).", "rev-vdW-DF2 single point on a slab in our DFT code, with a search for lower electronic states, 3 runs (120 to 157 atoms): 92 to 747 s each on 16 vCPUs (AMD EPYC).", "r²SCAN+rVV10 single point on a slab in our DFT code, with a search for lower electronic states, 2 runs (120 to 157 atoms): 231 to 819 s each on 16 vCPUs (AMD EPYC, Intel Xeon).", "optB88-vdW single point on a slab in our DFT code, with a search for lower electronic states, 2 runs (120 to 157 atoms): 150 to 239 s each on 16 vCPUs (AMD EPYC, Intel Xeon).", "RPBE single point on a slab in our DFT code, with a search for lower electronic states, 2 runs (120 to 157 atoms): 76 to 107 s each on 16 vCPUs (AMD EPYC, Intel Xeon).", "searches for saddles and their ends with a learned potential, and not DFT (157 atoms): 27 s on one shared H100.", "rev-vdW-DF2 force constants of an adsorbate by finite differences in our DFT code, 7 runs (157 atoms): 1,833 to 4,074 s each on 16 vCPUs (AMD EPYC, Intel Xeon)."]}